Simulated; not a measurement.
{"material": "amorphous SiO₂/largely crystalline HfO₂ with an oxide layer of 75% Ga and 25% Ge", "family": "dipole layers between amorphous silica and largely crystalline hafnia", "design": {"dopant": "Ge", "codopant": "Ga", "share": 75}, "added_cations_1e14_per_cm2": {"Ga": 5.44, "Ge": 1.81}, "method": "Learned potentials made this structure. NEP89 quenched the two films, and PET-MAD relaxed them, and then, with every mass set to 25 u, melted the middle of the stack at 5000 K, held it at 3200 K for 4.5 ps, cooled it to 1400 K in 9 ps and then to 100 K, and relaxed it. r²SCAN at 500 eV (PAW, Γ point, dipole correction) then relaxed it for up to 12 steps, towards 0.12 eV/Å. Atoms tagged 0 stayed where the potentials put them, and those tagged 2 moved as one body. The undoped stacks' and crystalline oxides' values were calculated beforehand in the DFT code, with the same PAW files. A threshold shift is the vacuum step of a blank, which is the same stack with a layer of HfO₂, less this stack's.", "check_against_measurements": "This method missed its check: for six elements, differences between mean shifts were 0.32 V off, where 0.25 was allowed and predicting no change gives 0.44. That supports a large change's direction, and not its size. The other quantities are unchecked. No measured shift was compared for Ga. No measured shift was compared for Ge.", "limits": "There is no silicon channel, gate metal or fixed charge, and the layer was put at the interface by hand. The potentials have no explicit long-range electrostatics. PET-MAD's energies favour large dipoles more than r²SCAN's do, so it probably exaggerates differences between layers. The slab's free faces can set its gap. The melt's height is fixed by an assumed volume for each oxide, which the added thickness mostly repeats.", "note": "This is one small glass. Its step scatters from glass to glass by 0.6 to 1.2 V, depending on the layer, so only the mean of many is a prediction. A state's shares are as the DFT code divides it among the atoms, and another division would give other shares.", "zero_of_the_shifts": "The blank only adds HfO₂ to HfO₂, which should shift nothing, yet its vacuum step lies 0.26 ± 0.05 V from that of the stack with no layer, for an unknown cause. So the zero of these shifts is unsure by about that much, and those from the blank were mostly more negative than the measured ones.", "threshold_shift_of_all_cells_V": {"mean": 0.175, "standard_error": 0.072, "cells": 128, "mean_from_the_stack_with_no_layer": 0.44}, "r2SCAN": {"vacuum_step_hafnia_less_silica_eV": -1.302, "slab_gap_eV": 2.998, "highest_filled_state_shares": {"O": 0.94, "Si": 0.0, "Hf": 0.03, "Ga": 0.02, "Ge": 0.0}, "lowest_empty_state_shares": {"O": 0.55, "Si": 0.03, "Hf": 0.07, "Ga": 0.01, "Ge": 0.34}, "threshold_shift_V": -0.343, "largest_force_left_eV_per_angstrom": 0.496, "dopants": {"Ga": {"effective_coordination_number": 4.52, "oxygen_bond_angstrom": 1.912, "share_of_its_oxygens_on_Si": 0.17, "share_of_its_oxygens_on_Hf": 0.91}, "Ge": {"effective_coordination_number": 3.47, "oxygen_bond_angstrom": 1.73, "share_of_its_oxygens_on_Si": 0.43, "share_of_its_oxygens_on_Hf": 0.43}}, "Si_O_Si_bridges": 43, "oxygens_on_one_Si": 10, "O_O_bonds": 0}, "structure_from_the_learned_potentials": {"cell_angstrom": [10.5, 10.5, 29.0], "elements": "O Si Si O O Si Si O O Si O O Si O O O O O Si O O O O O O O O O Si O O Si O O O Si Si O O O Si O O O Si O O Si O O Si Si Si O Si O O O O Si O O Si Si Si O Si Si O O O O O O Hf O Hf Hf O O O O Hf Hf O Hf O O O O O O Hf Hf O O Hf Hf O O Hf O O Hf Hf O O O O Hf Hf O O Hf O O Hf O O O O O Hf O O Hf O Hf O Hf O O O O Hf O O O Hf O O O O Hf Ga Ga O Ge Ga O O O O O Ga Ga O Ga O O O Ge O O O", "tags": "011101000001011010001111010101010000000011110111101000111001010111011001112211222121221112221211221122122221111211211122121212111222221211221121111111111111111111111", "positions_angstrom": [[0.079, 10.281, 7.824], [7.66, 4.078, 11.659], [6.139, 6.136, 10.338], [1.107, 3.838, 10.005], [1.404, 2.57, 7.621], [6.308, 3.348, 9.169], [5.028, 10.358, 7.189], [2.867, 2.865, 5.51], [10.083, 4.404, 7.844], [9.795, 4.608, 6.233], [2.537, 8.238, 8.593], [7.586, 3.365, 10.199], [1.362, 2.436, 5.999], [8.719, 0.094, 12.53], [5.575, 0.38, 11.427], [9.0, 10.304, 5.665], [5.201, 8.397, 13.111], [5.268, 10.115, 8.768], [1.043, 3.939, 8.42], [8.203, 4.44, 5.882], [8.752, 9.163, 9.478], [4.939, 7.148, 10.76], [1.074, 0.168, 12.032], [0.94, 9.068, 10.178], [4.459, 1.349, 6.885], [10.17, 2.033, 12.999], [0.972, 0.906, 5.609], [4.264, 0.403, 16.328], [0.024, 10.211, 6.187], [2.197, 4.568, 12.095], [4.045, 9.175, 6.656], [5.963, 3.282, 13.834], [6.815, 3.069, 7.665], [0.403, 8.743, 5.666], [2.076, 5.134, 8.026], [9.358, 0.05, 8.877], [3.682, 5.298, 8.248], [0.218, 3.483, 5.472], [10.279, 6.094, 5.783], [7.656, 1.917, 5.546], [4.176, 7.635, 12.124], [0.158, 6.151, 13.956], [7.397, 6.959, 9.739], [5.864, 1.833, 14.565], [0.621, 7.326, 6.406], [3.514, 5.161, 9.898], [6.605, 5.338, 11.681], [4.808, 0.633, 10.033], [7.231, 8.657, 11.663], [2.228, 7.192, 6.195], [2.097, 9.833, 11.056], [4.264, 2.882, 6.357], [7.805, 0.562, 6.411], [8.265, 0.832, 7.956], [10.042, 0.756, 11.872], [5.223, 2.189, 9.609], [5.835, 4.95, 9.238], [6.435, 10.212, 6.406], [4.238, 3.925, 7.614], [2.038, 5.054, 10.585], [4.31, 6.599, 7.494], [1.311, 6.485, 10.314], [3.308, 7.849, 7.204], [3.309, 4.804, 13.235], [1.165, 7.737, 9.279], [9.777, 0.935, 10.24], [7.058, 3.302, 6.094], [8.246, 8.08, 10.57], [3.192, 0.326, 10.316], [5.545, 3.432, 5.477], [0.199, 7.421, 7.99], [2.506, 4.582, 14.621], [9.832, 7.286, 19.928], [1.5, 5.088, 17.315], [4.258, 3.805, 22.002], [0.376, 3.808, 23.476], [5.807, 9.03, 19.406], [0.495, 1.984, 19.33], [5.673, 5.56, 21.519], [3.143, 5.555, 21.714], [2.817, 0.304, 23.525], [4.171, 8.981, 18.166], [6.921, 2.054, 23.102], [0.556, 5.542, 19.263], [8.395, 5.555, 21.714], [6.922, 9.054, 23.102], [1.557, 10.418, 19.115], [1.966, 2.074, 17.869], [6.722, 5.058, 17.659], [8.067, 7.304, 23.526], [5.626, 3.808, 23.474], [5.67, 2.058, 21.517], [3.172, 3.828, 18.136], [1.672, 9.053, 23.104], [6.939, 2.091, 17.528], [1.747, 3.926, 19.616], [1.672, 5.554, 23.105], [4.259, 7.305, 22.003], [3.768, 6.341, 13.017], [8.111, 6.8, 13.941], [1.672, 2.054, 23.102], [0.376, 0.308, 23.476], [4.469, 3.735, 16.387], [9.509, 3.805, 22.002], [9.508, 7.307, 22.002], [0.375, 7.31, 23.478], [0.421, 2.059, 21.519], [4.423, 2.093, 18.175], [9.695, 0.335, 19.804], [5.053, 9.014, 16.157], [5.674, 5.631, 19.397], [3.144, 9.054, 21.714], [7.021, 7.315, 19.189], [8.305, 3.808, 18.209], [8.067, 0.304, 23.525], [9.743, 3.841, 19.772], [6.783, 10.158, 12.808], [7.088, 3.72, 19.743], [2.817, 7.302, 23.527], [3.144, 2.057, 21.713], [9.48, 2.082, 17.972], [8.394, 9.056, 21.714], [3.266, 0.416, 18.198], [2.818, 3.804, 23.528], [9.419, 8.972, 17.991], [9.508, 0.306, 22.001], [4.499, 3.905, 19.82], [5.94, 2.039, 19.49], [7.072, 0.335, 19.561], [4.257, 0.306, 22.001], [5.625, 0.309, 23.475], [0.423, 5.56, 21.52], [8.394, 2.056, 21.712], [5.625, 7.308, 23.478], [8.362, 0.279, 17.955], [0.422, 9.058, 21.518], [8.956, 0.748, 15.624], [6.601, 9.408, 14.724], [6.922, 5.554, 23.104], [5.672, 9.058, 21.519], [4.65, 7.32, 19.97], [6.624, 9.491, 17.503], [8.068, 3.804, 23.527], [0.806, 4.982, 15.397], [6.54, 7.547, 14.161], [5.329, 2.024, 16.331], [6.555, 4.437, 14.778], [9.327, 6.299, 12.829], [8.675, 7.327, 18.443], [4.544, 3.763, 13.163], [9.453, 7.374, 11.431], [5.742, 7.001, 15.731], [9.381, 5.65, 17.905], [7.106, 2.964, 12.699], [3.068, 7.373, 17.796], [0.387, 8.989, 19.484], [2.96, 8.655, 11.794], [5.631, 5.198, 16.168], [3.267, 8.037, 16.11], [1.571, 7.409, 18.879], [4.487, 0.313, 19.877], [9.636, 1.925, 14.651], [10.078, 3.43, 15.378], [4.084, 5.786, 18.0], [9.087, 4.686, 12.117]]}, "structure_after_r2SCAN": {"cell_angstrom": [10.5, 10.5, 29.0], "elements": "O Si Si O O Si Si O O Si O O Si O O O O O Si O O O O O O O O O Si O O Si O O O Si Si O O O Si O O O Si O O Si O O Si Si Si O Si O O O O Si O O Si Si Si O Si Si O O O O O O Hf O Hf Hf O O O O Hf Hf O Hf O O O O O O Hf Hf O O Hf Hf O O Hf O O Hf Hf O O O O Hf Hf O O Hf O O Hf O O O O O Hf O O Hf O Hf O Hf O O O O Hf O O O Hf O O O O Hf Ga Ga O Ge Ga O O O O O Ga Ga O Ga O O O Ge O O O", "tags": "011101000001011010001111010101010000000011110111101000111001010111011001112211222121221112221211221122122221111211211122121212111222221211221121111111111111111111111", "positions_angstrom": [[0.079, 10.281, 7.824], [7.855, 4.143, 11.481], [6.138, 6.187, 10.377], [1.127, 3.834, 10.0], [1.404, 2.57, 7.621], [6.351, 3.409, 9.154], [5.028, 10.358, 7.189], [2.867, 2.865, 5.51], [10.083, 4.404, 7.844], [9.795, 4.608, 6.233], [2.537, 8.238, 8.593], [7.752, 3.509, 9.999], [1.362, 2.436, 5.999], [8.926, 0.269, 12.368], [5.707, 0.358, 11.343], [9.0, 10.304, 5.665], [5.092, 8.446, 13.317], [5.268, 10.115, 8.768], [1.043, 3.939, 8.42], [8.203, 4.44, 5.882], [8.688, 9.28, 9.606], [4.966, 7.144, 10.946], [1.214, 0.27, 11.965], [0.978, 9.082, 10.184], [4.459, 1.349, 6.885], [10.372, 2.234, 12.805], [0.972, 0.906, 5.609], [4.544, 0.429, 15.881], [0.024, 10.211, 6.187], [2.268, 4.505, 12.052], [4.045, 9.175, 6.656], [6.136, 3.311, 13.527], [6.815, 3.069, 7.665], [0.403, 8.743, 5.666], [2.076, 5.134, 8.026], [9.358, 0.05, 8.877], [3.682, 5.298, 8.248], [0.218, 3.483, 5.472], [10.279, 6.094, 5.783], [7.656, 1.917, 5.546], [4.152, 7.649, 12.283], [0.436, 6.227, 13.754], [7.289, 7.152, 9.783], [6.13, 1.79, 14.169], [0.621, 7.326, 6.406], [3.532, 5.191, 9.888], [6.784, 5.376, 11.636], [4.875, 0.656, 10.012], [7.34, 8.694, 11.952], [2.228, 7.192, 6.195], [2.177, 9.837, 11.029], [4.264, 2.882, 6.357], [7.805, 0.562, 6.411], [8.265, 0.832, 7.956], [10.244, 0.921, 11.72], [5.302, 2.233, 9.636], [5.846, 5.004, 9.262], [6.435, 10.212, 6.406], [4.238, 3.925, 7.614], [2.06, 5.053, 10.577], [4.31, 6.599, 7.494], [1.32, 6.482, 10.322], [3.308, 7.849, 7.204], [3.344, 4.741, 13.217], [1.166, 7.739, 9.288], [9.925, 1.037, 10.108], [7.058, 3.302, 6.094], [8.206, 8.166, 10.675], [3.274, 0.329, 10.304], [5.545, 3.432, 5.477], [0.199, 7.421, 7.99], [2.504, 4.434, 14.558], [10.172, 7.298, 19.453], [1.97, 5.225, 17.041], [4.666, 3.849, 21.543], [0.784, 3.852, 23.018], [6.179, 9.073, 18.916], [0.878, 1.99, 18.88], [6.081, 5.604, 21.06], [3.552, 5.599, 21.255], [3.226, 0.348, 23.066], [4.509, 8.989, 17.688], [7.33, 2.098, 22.644], [0.979, 5.584, 18.881], [8.803, 5.6, 21.256], [7.33, 9.098, 22.644], [1.925, 10.469, 18.654], [2.343, 2.13, 17.442], [7.182, 5.126, 17.194], [8.475, 7.348, 23.067], [6.035, 3.852, 23.016], [6.079, 2.102, 21.058], [3.561, 3.877, 17.731], [2.081, 9.097, 22.645], [7.305, 2.142, 17.049], [2.168, 3.954, 19.236], [2.08, 5.598, 22.646], [4.667, 7.349, 21.545], [3.734, 6.302, 13.084], [8.362, 6.79, 13.849], [2.08, 2.098, 22.644], [0.785, 0.352, 23.017], [4.867, 3.777, 15.97], [9.918, 3.849, 21.544], [9.917, 7.351, 21.544], [0.784, 7.354, 23.02], [0.83, 2.103, 21.06], [4.798, 2.113, 17.754], [10.115, 0.318, 19.387], [5.209, 8.966, 15.635], [6.113, 5.68, 18.934], [3.553, 9.098, 21.256], [7.43, 7.362, 18.69], [8.724, 3.831, 17.678], [8.476, 0.348, 23.066], [10.135, 3.937, 19.252], [7.022, 10.633, 12.792], [7.518, 3.75, 19.242], [3.225, 7.346, 23.068], [3.552, 2.101, 21.254], [9.839, 2.058, 17.571], [8.802, 9.1, 21.256], [3.637, 0.435, 17.758], [3.226, 3.848, 23.069], [9.791, 9.014, 17.514], [9.916, 0.35, 21.542], [4.926, 3.949, 19.363], [6.351, 2.094, 19.04], [7.472, 0.391, 19.117], [4.666, 0.35, 21.543], [6.034, 0.353, 23.016], [0.831, 5.604, 21.061], [8.802, 2.1, 21.254], [6.034, 7.352, 23.019], [8.669, 0.272, 17.46], [0.831, 9.102, 21.06], [9.184, 0.796, 15.26], [6.918, 9.575, 14.431], [7.331, 5.598, 22.645], [6.081, 9.102, 21.061], [5.059, 7.356, 19.506], [6.937, 9.576, 17.054], [8.476, 3.848, 23.068], [0.883, 5.149, 15.33], [6.906, 7.802, 13.725], [5.643, 2.028, 15.978], [6.901, 4.384, 14.414], [9.544, 6.32, 12.704], [9.08, 7.351, 17.921], [4.655, 3.781, 13.033], [9.499, 7.385, 11.299], [6.117, 7.086, 15.352], [9.89, 5.727, 17.263], [7.218, 2.912, 12.347], [3.407, 7.358, 17.411], [0.742, 9.055, 19.057], [2.959, 8.652, 11.828], [6.018, 5.291, 15.758], [3.444, 7.998, 15.708], [1.956, 7.479, 18.546], [4.878, 0.33, 19.416], [9.839, 2.102, 14.447], [10.089, 3.596, 15.3], [4.534, 5.824, 17.544], [9.275, 4.704, 11.988]]}, "run_times": ["melt and quench of 2 cells with the learned potential PET-MAD, 64 runs (165 atoms): 2,608 to 5,691 s each on 4 vCPUs (AMD EPYC, Intel Xeon).", "r²SCAN relaxation, 128 runs (165 atoms): 103 to 816 s each on 16 vCPUs (AMD EPYC, Intel Xeon).", "HSE06 single point, 4 runs (165 atoms): 396 to 759 s each on 16 vCPUs (AMD EPYC)."]}